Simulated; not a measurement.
{"formula": "Rb2FeI4", "space_group": "P2_1", "property": "band gap and magnetic moments under pressure", "method": {"name": "r²SCAN+U+rVV10 (U = 2.5 eV on Fe), from cells of slightly less and more volume with the shape and atoms relaxed, at 0 K", "program": "dft", "known_error": "In our tests of r²SCAN on nine mostly stiff crystals without moments, the gap's dE/d ln V was on average 1.0 eV from the measured one and its dE/dP 7 meV per GPa, though a soft crystal's error per GPa can be many times that, and those tests say nothing of a magnet's slopes."}, "notes": ["The slopes leave out spin–orbit coupling, which can change them.", "The remaining notes are on the crystal's structure and ground state.", "In our tests on five chlorides and bromides, the gap in r²SCAN with a U was up to 1.5 eV too narrow.", "With spin–orbit coupling a gap in r²SCAN+U+rVV10 is usually too narrow, so it needn't be nearer the real one than the gap without.", "r²SCAN+U+rVV10 can choose the wrong magnetic order, or give one to a crystal that really has none."], "caution": "Some of these results are doubtful; see the notes after them.", "structure": {"cell": {"a": 7.684, "b": 8.155, "c": 10.189, "beta": 109.64}, "sites": [["Rb", "2a", 0.202, 0, 0.0432], ["Rb", "2a", 0.2796, -0.0058, 0.5785], ["Fe", "2a", 0.2106, 0.5207, 0.7917], ["I", "2a", 0.0008, 0.7548, 0.2684], ["I", "2a", 0.0329, 0.2656, 0.2756], ["I", "2a", 0.3826, 0.5432, 0.0655], ["I", "2a", 0.4169, 0.5263, 0.63]], "relaxed_in": "r²SCAN+U+rVV10 (U = 2.5 eV on Fe)", "starting_structure": "a calculated one from the Materials Project"}, "values": {"gap_slope_with_pressure_meV_per_GPa": -110, "gap_slope_with_log_volume_eV": 1.12, "least_direct_gap_slope_with_log_volume_eV": 0.98, "log_moment_slope_with_log_volume": 0.01, "hydrostatic_bulk_modulus_GPa": 10.2}, "ground_state": {"method": "r²SCAN+U+rVV10", "program": "dft", "energy_above_hull_meV_per_atom": 0, "band_gap_eV": 2.65, "band_gap_with_spin_orbit_eV": 2.53, "magnetic_order": "antiferromagnetic"}, "notes_on_the_results": {"notes": ["With 2% less and more volume (steps of 0.02 in ln V), and the shape and atoms relaxed, in the same magnetic order, the pressure changes by +0.22 and −0.19 GPa, which is a bulk modulus of 10.2 GPa. Each 1% of volume changes a by 0.61%, b by 0.42% and c by −0.10%, and the angles too.", "The r²SCAN+U+rVV10 gap changes by −23 meV when squeezed and by +22 meV when stretched, so dE/d ln V is 1.12 eV and dE/dP is −109.9 meV per GPa.", "The least direct gap changes by −20 meV when squeezed and by +19 meV when stretched, so its dE/d ln V is 0.98 eV and its dE/dP is −96.0 meV per GPa.", "The integral of the spin density's size, which is 0.58 μB per atom, changes by −0.02% when squeezed and by +0.02% when stretched, so d ln m/d ln V is 0.01.", "A slope of under 1 eV in the volume is within the method's error, so even its sign is unsure."]}, "run_times": {"this_property": ["r²SCAN+U+rVV10 relaxation in a fixed cell, 9 runs (14 atoms, 72 k-points, spin-polarised): from 2.3 min (3 steps) to 4.7 min (4 steps) on 16 vCPUs (AMD EPYC), summing to 30 min.", "r²SCAN+U+rVV10 single point with band energies, 3 runs (14 atoms, 72 k-points, spin-polarised): from 88 s (bands at 60 k-points) to 1.9 min (bands at 61 k-points) on 16 vCPUs (AMD EPYC), summing to 5.2 min.", "Together these used 9.4 vCPU-hours."]}}